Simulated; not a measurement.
{"material": "P-6m2 MoP(0001) on Pa-3 PdAs₂(111)", "family": "joints between two conductors", "design": {"substrate": "PdAs2", "film": "MoP", "fit": 1}, "method": "One abrupt interface between two stoichiometric slabs in vacuum, at 0 K, with the film strained to the substrate. Indices are on the axes of each space group's standard setting. Each crystal was relaxed beforehand in r²SCAN+rVV10 in VASP. The learned potential PET-MAD ranked its faces and endings, and with D3 chose the arrangement, and but for magnetic metals and some other magnets set the film's thinning and inner displacements and each slab's far face, which DFT holds as they are. r²SCAN+rVV10 in our DFT code (PAW, 480 eV, dipole correction) relaxed up to 6 Å on each side of the interface, and the same atoms of each slab alone, for up to three pairs of endings. The values are those of the pair with the highest work of separation less the cost of its two cuts, which is the potential's less what the bare slabs gain in DFT.", "check_against_measurements": {"summary": "The works were compared with published values for 30 pairs. The 6 pairs of solid elements, whose values rest on estimated surface energies, were 0.27 J/m² off (root mean square), but the 24 of a metal on a carbide, nitride or boride, mostly measured as liquid drops and then raised by 28% (the median by which the solid metals' calculated surface energies exceed their liquids' measured surface tensions), were 1.3 J/m² too high on average, and their differences hardly beat predicting none (1.15 against 1.26 J/m²). The work functions of 41 faces, nearly all of elements, were 0.31 eV off, and 0.11 eV too low on average. Works between other compounds, and the distance, are unchecked. About a fifth of the library was added after this comparison: most of its magnets, ordered alloys and semimetals, every crystal of over 24 atoms, and those with Pr, Nd or a noble gas.", "properties": {"work of separation": {"bar": "missed, with an error in a change of 1.18 J/m², against a bar of 0.45 and 1.44 for predicting no change", "least_change_taken_as_resolved": "1.45 J/m²"}, "contact potential": {"bar": "missed, with an error in a change of 0.41 eV, against a bar of 0.30 and 0.82 for predicting no change", "least_change_taken_as_resolved": "0.45 eV"}}}, "warnings": ["Nothing tests how far the two crystals would react in time, or whether this interface could be grown. Other faces, endings or oxygen contents can give very different values."], "caution": "Some of these results are doubtful; see the notes after them.", "substrate": {"formula": "PdAs2", "space_group": "Pa-3", "lattice_lengths_A": [6.01, 6.01, 6.01], "face": "(111)", "cells_in_the_ending": 1, "outer_planes_before_relaxing": "As₃, As₃ at 0.8 Å, As at 1.6 Å, Pd₄ at 2.1 Å", "on_the_relaxed_bare_face": "each element's outermost atom lies at a depth of 0.0 Å for As and 2.0 Å for Pd", "bare_work_function_eV": 4.9}, "film": {"formula": "MoP", "space_group": "P-6m2", "lattice_lengths_A": [3.229, 3.229, 3.18], "face": "(0001)", "cells_in_the_ending": 1, "outer_planes_before_relaxing": "Mo, P at 1.6 Å", "on_the_relaxed_bare_face": "each element's outermost atom lies at a depth of 0.0 Å for Mo and 1.4 Å for P", "note": "The lattice lengths are the unstrained crystal's, and the bare levels the strained film's.", "bare_work_function_eV": 4.25}, "fit": "7 cells of MoP(0001) on 1 of PdAs₂(111), with [41-50] along [10-1], in 62.6 Å² and 104 atoms; the film is strained by −0.5% and −0.5% in the plane and +0.4% along its normal", "values": {"work_of_separation_J_per_m2": 4.33, "shortest_distance_across_A": 2.46, "contact_potential_eV": -0.65}, "standard_errors": {}, "definitions": {"work_of_separation_J_per_m2": "The energy to part the interface into two relaxed slabs, with the film still strained.", "shortest_distance_across_A": "The shortest distance between an atom of the substrate and one of the film.", "contact_potential_eV": "The film's work function less the substrate's, on the bare faces that join."}, "search": ["the learned potential PET-MAD, with D3's dispersion, relaxed 120 placings of 6 pairs of endings, and has a work of separation of 4.78 J/m² for this one", "PdAs₂ ends, before relaxing and in one cell of its face, in As₃, As₃ at 0.8 Å, As at 1.6 Å, Pd₄ at 2.1 Å", "MoP ends, before relaxing and in one cell of its face, in Mo, P at 1.6 Å"], "other_endings": ["in the same DFT with PdAs₂ ending in As₃, As at 0.8 Å, Pd₄ at 1.3 Å, As at 1.9 Å, which ranks 0.36 J/m² behind: contact potential −0.65 eV and work of separation 4.10 J/m², with a bare work function of 4.90 eV for PdAs₂ and Mo–As nearest across (its joined cell's furthest atom, of As, moved 1.29 Å; less sure, for a rearranged joined cell)", "in the same DFT with PdAs₂ ending in As, Pd₄ at 0.5 Å, As at 1.0 Å, As₃ at 1.9 Å, which ranks 1.09 J/m² behind: contact potential −0.29 eV and work of separation 3.25 J/m², with a bare work function of 4.54 eV for PdAs₂ and Mo–As nearest across (its joined cell's furthest atom, of Pd, moved 0.49 Å)"], "bonding": "shortest distance across 2.46 Å (Mo–As, the film's atom first); contacts within 1.17 times their covalent radii and 0.7 Å of both atoms' shortest: Mo–As 33.6 per nm² at 2.46–2.70 Å", "structure": {"cell_A": [[8.499, 0.0, 0.0], [-4.25, 7.361, 0.0], [0.0, 0.0, 40.32]], "symbols": "As Pd Pd Pd Pd As As As As As As As As Pd Pd Pd Pd As As As As As As As As Pd Pd Pd Pd As As As As As As As As Pd Pd Pd Pd As As As As As As As P Mo P Mo P Mo P Mo P Mo P Mo P Mo P Mo P Mo P Mo P Mo P Mo P Mo P Mo P Mo P Mo P Mo P Mo P Mo P Mo P Mo P Mo P Mo P Mo P Mo P Mo P Mo P Mo", "substrate_atoms": 48, "positions_from_the_learned_potential_A": [[4.25, 7.36, 7.28], [-0.0, 4.9, 7.91], [4.24, 4.98, 7.87], [2.06, 1.18, 7.87], [6.44, 1.19, 7.86], [4.25, 2.45, 8.14], [1.04, 3.05, 9.03], [1.08, 6.73, 9.03], [-2.13, 4.93, 9.02], [-0.93, 1.91, 9.9], [3.06, 5.6, 9.91], [-2.13, 7.21, 9.9], [4.25, 2.46, 10.59], [0.0, 0.0, 11.27], [4.26, 0.0, 11.24], [6.37, 3.68, 11.23], [2.12, 3.67, 11.24], [-0.0, 4.91, 11.77], [5.24, 5.48, 12.57], [1.14, 1.8, 12.57], [6.37, 0.09, 12.57], [3.26, 4.34, 13.38], [3.11, 0.66, 13.38], [6.37, 2.37, 13.38], [0.0, 4.91, 14.19], [4.25, 2.45, 14.71], [0.0, 2.45, 14.71], [2.12, 6.13, 14.71], [-2.12, 6.13, 14.71], [0.0, 0.0, 15.17], [5.18, 0.56, 16.05], [5.42, 4.21, 16.05], [2.14, 2.59, 16.05], [-1.0, 6.74, 16.93], [-1.09, 3.12, 16.93], [2.08, 4.85, 16.93], [-4.25, 7.36, 17.58], [0.0, 4.9, 18.47], [4.3, 4.94, 18.05], [2.07, 1.26, 18.05], [6.38, 1.16, 18.05], [4.26, 2.44, 20.1], [1.31, 3.34, 20.06], [0.71, 6.8, 20.07], [-1.99, 4.55, 20.07], [7.28, 1.42, 20.27], [3.64, 5.57, 20.27], [1.87, 0.34, 20.27], [0.61, 6.65, 33.04], [2.43, 7.0, 31.44], [0.61, 6.65, 29.85], [2.44, 7.0, 28.25], [0.62, 6.65, 26.66], [2.43, 6.99, 25.07], [0.61, 6.62, 23.43], [2.44, 6.99, 21.93], [1.22, 3.49, 33.04], [3.04, 3.85, 31.44], [1.22, 3.49, 29.85], [3.05, 3.84, 28.25], [1.22, 3.49, 26.66], [3.04, 3.84, 25.07], [1.2, 3.52, 23.43], [3.03, 3.82, 21.91], [-1.82, 4.55, 33.04], [0.01, 4.9, 31.44], [-1.81, 4.54, 29.85], [0.01, 4.9, 28.25], [-1.81, 4.55, 26.66], [0.01, 4.9, 25.06], [-1.78, 4.56, 23.43], [0.01, 4.9, 21.79], [1.83, 0.34, 33.04], [3.65, 0.69, 31.44], [1.83, 0.34, 29.85], [3.65, 0.69, 28.25], [1.83, 0.34, 26.65], [3.66, 0.69, 25.07], [1.84, 0.35, 23.47], [3.69, 0.69, 21.91], [7.29, 1.39, 33.04], [0.61, 1.74, 31.44], [7.29, 1.39, 29.85], [0.62, 1.74, 28.25], [7.29, 1.39, 26.65], [0.61, 1.75, 25.07], [7.28, 1.4, 23.47], [0.61, 1.75, 21.93], [4.25, 2.44, 33.04], [6.08, 2.79, 31.44], [4.26, 2.44, 29.85], [6.08, 2.79, 28.25], [4.26, 2.44, 26.65], [6.08, 2.81, 25.07], [4.26, 2.44, 23.46], [6.06, 2.82, 21.91], [3.65, 5.6, 33.04], [-3.03, 5.95, 31.44], [3.65, 5.6, 29.85], [-3.03, 5.95, 28.25], [3.65, 5.6, 26.65], [-3.01, 5.95, 25.07], [3.65, 5.58, 23.47], [-3.01, 5.96, 21.92]], "relaxed_positions_A": [[4.25, 7.36, 7.28], [-0.0, 4.9, 7.91], [4.24, 4.98, 7.87], [2.06, 1.18, 7.87], [6.44, 1.19, 7.86], [4.25, 2.45, 8.14], [1.04, 3.05, 9.03], [1.08, 6.73, 9.03], [-2.13, 4.93, 9.02], [-0.93, 1.91, 9.9], [3.06, 5.6, 9.91], [-2.13, 7.21, 9.9], [4.25, 2.46, 10.59], [0.0, 0.0, 11.27], [4.26, 0.0, 11.24], [6.37, 3.68, 11.23], [2.12, 3.67, 11.24], [-0.0, 4.91, 11.77], [5.24, 5.48, 12.57], [1.14, 1.8, 12.57], [6.37, 0.09, 12.57], [3.26, 4.34, 13.38], [3.11, 0.66, 13.38], [6.37, 2.37, 13.38], [0.0, 4.91, 14.19], [4.25, 2.45, 14.71], [0.0, 2.45, 14.71], [2.12, 6.13, 14.71], [-2.12, 6.13, 14.71], [-0.01, -0.0, 15.2], [5.18, 0.55, 16.04], [5.43, 4.21, 16.04], [2.14, 2.59, 16.04], [-1.01, 6.75, 16.93], [-1.1, 3.1, 16.93], [2.11, 4.86, 16.92], [-4.26, 7.36, 17.61], [0.01, 4.9, 18.39], [4.33, 4.94, 18.06], [2.05, 1.26, 18.06], [6.36, 1.14, 18.08], [4.26, 2.44, 20.02], [1.29, 3.36, 20.04], [0.72, 6.81, 20.03], [-1.98, 4.56, 20.03], [7.28, 1.43, 20.27], [3.63, 5.58, 20.27], [1.87, 0.34, 20.27], [0.61, 6.65, 33.02], [2.44, 7.0, 31.42], [0.61, 6.65, 29.83], [2.44, 7.0, 28.23], [0.62, 6.65, 26.65], [2.43, 6.99, 25.05], [0.6, 6.62, 23.45], [2.42, 6.98, 21.91], [1.22, 3.5, 33.02], [3.04, 3.85, 31.42], [1.22, 3.5, 29.83], [3.05, 3.85, 28.23], [1.22, 3.5, 26.65], [3.04, 3.84, 25.06], [1.2, 3.53, 23.44], [3.03, 3.81, 21.88], [-1.82, 4.55, 33.02], [0.01, 4.9, 31.42], [-1.81, 4.55, 29.83], [0.01, 4.9, 28.23], [-1.81, 4.55, 26.65], [0.01, 4.9, 25.05], [-1.78, 4.56, 23.44], [0.01, 4.9, 21.8], [1.83, 0.34, 33.02], [3.65, 0.69, 31.42], [1.83, 0.34, 29.83], [3.65, 0.69, 28.23], [1.83, 0.35, 26.64], [3.66, 0.69, 25.05], [1.84, 0.36, 23.47], [3.7, 0.71, 21.88], [7.29, 1.39, 33.02], [0.61, 1.74, 31.42], [7.29, 1.39, 29.83], [0.62, 1.74, 28.23], [7.29, 1.39, 26.64], [0.61, 1.76, 25.05], [7.27, 1.4, 23.47], [0.61, 1.77, 21.91], [4.26, 2.45, 33.02], [6.08, 2.8, 31.42], [4.26, 2.44, 29.83], [6.08, 2.8, 28.23], [4.26, 2.45, 26.64], [6.08, 2.81, 25.05], [4.26, 2.45, 23.48], [6.05, 2.83, 21.87], [3.65, 5.6, 33.02], [-3.03, 5.95, 31.42], [3.65, 5.6, 29.83], [-3.03, 5.95, 28.23], [3.66, 5.6, 26.64], [-3.01, 5.95, 25.05], [3.66, 5.58, 23.47], [-3.0, 5.95, 21.9]], "largest_force_eV_per_A": 0.019}, "notes_on_the_results": {"warnings": ["The joined cell has rearranged, moving an atom of As in PdAs₂ by 1.3 Å, and another search could end elsewhere."]}, "run_times": ["structure search with the learned potential PET-MAD and D3 (104 atoms): 359 s on 16 vCPUs (AMD EPYC).", "r²SCAN+rVV10 relaxation of a slab in our DFT code, 7 runs (48 to 104 atoms): 36 to 359 s each on 16 vCPUs (AMD EPYC, Intel Xeon).", "r²SCAN+rVV10 single point of a slab in our DFT code, 7 runs (48 to 104 atoms): 52 to 325 s each on 16 vCPUs (AMD EPYC, Intel Xeon)."]}